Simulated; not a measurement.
{"formula": "La2Co2Ag", "space_group": "Cmmm", "property": "magnetic ground state among collinear orders", "method": {"name": "r²SCAN", "program": "dft", "known_error": "On metals of V to Ni other than oxides and halides in our tests, it told rightly whether a magnet has a net moment or is an antiferromagnet in 82 of 96, made strong magnets' net moments 14% too large on average, and gave moments to 13 of 22 that have no magnetic order. Its competing phases and elements may have used any of our builds. Put on one zero, their energies agreed within 0.13 meV per atom in nine of ten, but about one magnetic run in fifty ended in another state."}, "notes": ["The moments are spins alone, and a site's is that within a sphere whose radius is about 0.4 of its atom's shortest bond.", "r²SCAN puts the magnetic metals Cr, Fe and Co too low in energy beside many of their compounds, so one that has been made can seem unstable, most of all where that element is among its competing phases.", "Plain r²SCAN's moments in the antiferromagnetic metals that we tested were about right where the measured ones are large, but 1 to 2 μB too high where those are about 2 μB or less. Plain r²SCAN also gives moments, small or large, to many metals that have no magnetic order."], "caution": "Some of these results are doubtful; see the notes after them.", "values": {"magnetic_order": "antiferromagnetic", "kind_of_order_is_decided_in_this_method": true, "net_moment_μB_per_formula_unit": 0.0, "site_moments_μB": {"Co": [1.54, -1.54]}, "list_of_orders": [{"order": "the ground state's order (spins opposed in none of the Co–Co pairs at 2.25 Å, all at 4.07 Å and none at 5.99 Å)", "energy_meV_per_magnetic_atom": -28}, {"order": "spins opposed in none of the Co–Co pairs at 2.25 Å, all at 4.07 Å and all at 5.99 Å", "energy_meV_per_magnetic_atom": -4.7}, {"order": "parallel spins", "energy_meV_per_magnetic_atom": 0}, {"order": "spins opposed in none of the Co–Co pairs at 2.25 Å, none at 4.07 Å and all at 5.99 Å", "energy_meV_per_magnetic_atom": 19.2}, {"order": "spins opposed in all of the Co–Co pairs at 2.25 Å, none at 4.07 Å and all at 5.99 Å (0.7 μB on Co)", "energy_meV_per_magnetic_atom": 239}]}, "structure": {"cell": {"a": 3.945, "b": 14.193, "c": 4.057}, "sites": [["La", "4i", 0, 0.1316, 0], ["Co", "4j", 0, 0.2879, 0.5], ["Ag", "2c", 0.5, 0, 0.5]], "relaxed_in": "r²SCAN", "starting_structure": "a calculated one from the Alexandria database"}, "ground_state": {"method": "r²SCAN", "program": "dft", "energy_above_hull_meV_per_atom": 49}, "notes_on_the_results": {"notes": ["By their coarse meshes of k-points, the list's energies can be several meV off.", "Spins are parallel out to 3.94 Å, and opposed in all of the Co–Co pairs at 4.06 Å and in all at 4.64 Å. The spins form alternating (001) layers, 4.1 Å apart.", "This is the lowest state found from 13 collinear starts. The list's distances and energies, per Co, are from rougher runs with fewer k-points, on the structure relaxed from parallel spins. With the two compared states relaxed and with the full k-points, this state lies 29 meV per Co below parallel spins. The list leaves out further states, from +157 up."]}}